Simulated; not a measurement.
{"formula": "Fe12GaSi3", "space_group": "R-3m", "property": "relaxed structure and formation energy", "method": {"name": "r²SCAN", "program": "dft", "known_error": "On magnetic metals in our tests, it missed measured formation enthalpies by 0.08 eV per atom and volumes by 2% on average. Its competing phases and elements may have used one too. Put on one zero, their energies agreed within 0.13 meV per atom in nine of ten, but about one magnetic run in fifty ended in another state."}, "notes": ["A learned potential took the relaxation's first steps, and DFT finished it. No distortion of lower symmetry was looked for, except any that an order of spins or orbitals brings, so the crystal may be unstable against one.", "The hull is built from a list of measured and predicted phases of these elements, in the same method. Most of those were relaxed by a learned potential and then loosely by DFT, which in a few left the potential's cell as it was.", "In our tests the cohesive energies of 22 transition metals missed by 0.4 eV per atom on average, and a compound carries its elements' errors in proportion.", "The states at the Fermi level are averaged over about 0.1 eV.", "A label such as Fe1 counts that element's sites, in the structure's order.", "The formation energy is relative to ferromagnetic bcc Fe, α-Ga and diamond Si.", "Our list of phases has no other structure of this formula, so none was compared.", "r²SCAN puts the magnetic metals Cr, Fe and Co too low in energy beside many of their compounds, so one that has been made can seem unstable, most of all where that element is among its competing phases. In our tests, the formation energies of CoSb, Co₂P, Zr₂Co, HfCo₂, FeGe, FeSi and Cr₃Si lay about 0.1 to 0.2 eV per atom above measured ones, but those of Pt's alloys with Cr or Fe (CrPt₃, FePt, FePt₃ and Fe₃Pt) lay about as far below.", "r²SCAN can give a metal moments that are too large, or that the real one lacks, and can choose the wrong order."], "caution": "Some of these results are doubtful; see the notes after them.", "structure": {"cell": {"a": 4.005, "c": 39.329}, "sites": [["Fe", "6c", 0, 0, 0.0636], ["Fe", "6c", 0, 0, 0.1256], ["Fe", "6c", 0, 0, 0.1871], ["Fe", "6c", 0, 0, 0.3108], ["Fe", "6c", 0, 0, 0.3757], ["Fe", "6c", 0, 0, 0.438], ["Ga", "3a", 0, 0, 0], ["Si", "3b", 0, 0, 0.5], ["Si", "6c", 0, 0, 0.2487]], "relaxed_in": "r²SCAN", "before_relaxation": {"source": "a calculated one, made by putting other elements into a structure from the Materials Project or the Crystallography Open Database and relaxing it with the learned potential PET-OMat", "space_group": "R-3m", "cell": {"a": 3.974, "c": 38.944}, "sites": [["Fe", "6c", 0, 0, 0.0642], ["Fe", "6c", 0, 0, 0.1254], ["Fe", "6c", 0, 0, 0.1874], ["Fe", "6c", 0, 0, 0.3106], ["Fe", "6c", 0, 0, 0.3751], ["Fe", "6c", 0, 0, 0.4379], ["Ga", "3a", 0, 0, 0], ["Si", "3b", 0, 0, 0.5], ["Si", "6c", 0, 0, 0.2489]]}}, "values": {"formation_energy_eV_per_atom": -0.162, "energy_above_hull_meV_per_atom": 33, "cohesive_energy_eV_per_atom": 4.71, "band_gap_eV": 0.0, "states_at_fermi_level_per_eV_per_atom": 0.71, "unenhanced_sommerfeld_coefficient_mJ_per_K2_per_mol_of_atoms": 1.68, "density_g_per_cm3": 7.52, "volume_Å3_per_atom": 11.38, "magnetic_order": "ferromagnetic", "kind_of_order_is_decided_in_this_method": true, "net_moment_μB_per_formula_unit": 27.42, "dimensions_of_bonding": 3, "is_polar": false, "nearest_neighbours_Å": {"Fe–Fe": 2.42, "Fe–Si": 2.42, "Fe–Ga": 2.48}, "neighbours": {"Fe1": "10 Fe (1 at 2.44, 3 at 2.46 and 6 at 2.82 Å), 3 Si at 2.46 Å and 1 Ga at 2.50 Å", "Fe2": "8 Fe (1 at 2.42, 1 at 2.44 and 6 at 2.45 Å) and 6 Si at 2.82 Å", "Fe3 and Fe6": "10 Fe (4 at 2.42 to 2.45 and 6 at 2.82 to 2.83 Å) and 4 Si at 2.42 to 2.45 Å", "Fe4": "10 Fe at 2.44 to 2.91 Å, 1 Si at 2.44 Å and 3 Ga at 2.48 Å", "Fe5": "8 Fe at 2.44 to 2.55 Å, 3 Si at 2.85 Å and 3 Ga at 2.85 Å", "Ga": "14 Fe (6 at 2.48, 2 at 2.50 and 6 at 2.85 Å)", "Si1 and Si2": "14 Fe (8 at 2.42 to 2.46 and 6 at 2.82 to 2.85 Å)"}, "shortest_distances_of_other_pairs_Å": {"Si–Si": 3.97}, "lowest_mixture_of_other_formulas": [{"formula": "Fe3Si", "space_group": "Pm-3n", "share_of_atoms": 0.75, "formation_energy_eV_per_atom": -0.217, "structure_is_from": "our own calculations"}, {"formula": "Fe3Ga", "space_group": "Pm-3m", "share_of_atoms": 0.25, "formation_energy_eV_per_atom": -0.126, "structure_is_from": "the Materials Project"}], "energy_above_that_mixture_meV_per_atom": 33}, "notes_on_the_results": {"notes": ["In a separate calculation of its elastic constants at 0 K, a strain lowered the structure's energy, so it came out mechanically unstable. These values are for it undistorted.", "The Fe₃Si in the mixture lies 15 meV per atom below a measured form, which is in space group Fm-3m (COD 9015475)."]}, "run_times": {"relaxation_and_ground_state": ["The learned potential PET-OMat, first guess at the structure, which DFT may not use (16 atoms): 7 s on 4 vCPUs (Intel Xeon).", "r²SCAN single point, 22 runs: from 10 s (16 atoms, 64 k-points, spin-polarised) to 2.9 min (32 atoms, 169 k-points, spin-polarised, light settings) on 4 vCPUs, summing to 15 min.", "r²SCAN single point, 27 runs (spin-polarised, light settings): from 5 s (16 atoms, 256 k-points) to 83 s (64 atoms, 100 k-points) on 16 vCPUs, summing to 8.6 min.", "r²SCAN single point, 8 runs (spin-polarised): from 3 s (32 atoms, 150 k-points, light settings) to 4 s (32 atoms, 676 k-points) on one H100 GPU, summing to 31 s.", "r²SCAN relaxation, 4 runs (spin-polarised): from 55 s to 3.4 min (both of those: 16 atoms, 256 k-points, 7 steps) on 4 vCPUs, summing to 7.4 min.", "r²SCAN relaxation (32 atoms, 120 k-points, spin-polarised, 8 steps): 2.5 min on 16 vCPUs (Intel Xeon).", "r²SCAN single point, 4 runs (spin-polarised, light settings): from 42 s (32 atoms, 169 k-points) to 3.1 min (16 atoms, 256 k-points) on 16 vCPUs, summing to 9.2 min.", "r²SCAN single point, 2 runs (32 atoms, 169 k-points, spin-polarised, light settings): 5.7 to 7.0 min each on 32 vCPUs (Intel Xeon).", "r²SCAN single point with band energies (16 atoms, 1,352 k-points, bands at 111 k-points, spin-polarised): 1.9 min on 4 vCPUs (AMD EPYC 9R45).", "Together these used 14 vCPU-hours and 31 s of an H100."]}}